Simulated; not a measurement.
{"material": "amorphous SiO₂/largely crystalline HfO₂ with an oxide layer of 75% Ca and 25% In", "family": "dipole layers between amorphous silica and largely crystalline hafnia", "design": {"dopant": "In", "codopant": "Ca", "share": 75}, "added_cations_1e14_per_cm2": {"Ca": 5.44, "In": 1.81}, "method": "Learned potentials made this structure. NEP89 quenched the two films, and PET-MAD relaxed them, and then, with every mass set to 25 u, melted the middle of the stack at 5000 K, held it at 3200 K for 4.5 ps, cooled it to 1400 K in 9 ps and then to 100 K, and relaxed it. r²SCAN at 500 eV (PAW, Γ point, dipole correction) then relaxed it for up to 12 steps, towards 0.12 eV/Å. Atoms tagged 0 stayed where the potentials put them, and those tagged 2 moved as one body. The undoped stacks' and crystalline oxides' values were calculated beforehand in the DFT code, with the same PAW files. A threshold shift is the vacuum step of a blank, which is the same stack with a layer of HfO₂, less this stack's.", "check_against_measurements": "This method missed its check: for six elements, differences between mean shifts were 0.32 V off, where 0.25 was allowed and predicting no change gives 0.44. That supports a large change's direction, and not its size. The other quantities are unchecked. No measured shift was compared for Ca. No measured shift was compared for In.", "limits": "There is no silicon channel, gate metal or fixed charge, and the layer was put at the interface by hand. The potentials have no explicit long-range electrostatics. PET-MAD's energies favour large dipoles more than r²SCAN's do, so it probably exaggerates differences between layers. The slab's free faces can set its gap. The melt's height is fixed by an assumed volume for each oxide, which the added thickness mostly repeats.", "note": "This is one small glass. Its step scatters from glass to glass by 0.6 to 1.2 V, depending on the layer, so only the mean of many is a prediction. A state's shares are as the DFT code divides it among the atoms, and another division would give other shares.", "zero_of_the_shifts": "The blank only adds HfO₂ to HfO₂, which should shift nothing, yet its vacuum step lies 0.26 ± 0.05 V from that of the stack with no layer, for an unknown cause. So the zero of these shifts is unsure by about that much, and those from the blank were mostly more negative than the measured ones.", "threshold_shift_of_all_cells_V": {"mean": -0.703, "standard_error": 0.071, "cells": 127, "mean_from_the_stack_with_no_layer": -0.442}, "r2SCAN": {"vacuum_step_hafnia_less_silica_eV": -1.626, "slab_gap_eV": 3.157, "highest_filled_state_shares": {"Si": 0.02, "O": 0.95, "Hf": 0.01, "In": 0.0, "Ca": 0.02}, "lowest_empty_state_shares": {"Si": 0.0, "O": 0.51, "Hf": 0.11, "In": 0.35, "Ca": 0.03}, "threshold_shift_V": -0.307, "largest_force_left_eV_per_angstrom": 0.03, "dopants": {"Ca": {"effective_coordination_number": 4.37, "oxygen_bond_angstrom": 2.327, "share_of_its_oxygens_on_Si": 0.67, "share_of_its_oxygens_on_Hf": 0.46}, "In": {"effective_coordination_number": 4.5, "oxygen_bond_angstrom": 2.09, "share_of_its_oxygens_on_Si": 0.22, "share_of_its_oxygens_on_Hf": 0.78}}, "Si_O_Si_bridges": 42, "oxygens_on_one_Si": 12, "O_O_bonds": 0}, "structure_from_the_learned_potentials": {"cell_angstrom": [10.5, 10.5, 29.0], "elements": "Si O O O O Si Si O O O Si O Si O O Si Si O Si Si O O O O O O O Si O O Si O O O O O O O Si O Si Si O O Si O Si O O O O Si O O O O Si O O O Si O O Si O O Si O O Si Si Si O Hf Hf O O O O O O O O Hf O Hf O O O O O Hf O Hf O Hf O O O O O Hf Hf O O Hf Hf O O O O O Hf Hf O O O O Hf Hf O O O O Hf Hf O O O O Hf Hf O O Hf Hf O Hf Hf O O O Hf O In O O O O Ca O In Ca Ca Ca Ca O O O Ca O", "tags": "00000101101101110010101010110010110000110110010101101101111000011010010022122212111111222121212112212111221211122211112212211211122222211221221111111111111111111", "positions_angstrom": [[2.89, 8.423, 5.927], [7.888, 6.806, 6.275], [8.286, 2.009, 7.254], [9.665, 8.575, 5.779], [4.387, 8.602, 5.352], [9.898, 5.036, 13.975], [6.776, 9.222, 8.808], [4.214, 3.287, 10.031], [0.379, 4.399, 12.795], [8.072, 8.752, 7.945], [9.986, 2.399, 15.032], [10.46, 5.856, 10.606], [1.938, 3.24, 6.994], [7.29, 0.132, 9.365], [6.944, 7.626, 12.488], [8.968, 6.284, 9.973], [1.843, 8.073, 8.468], [3.144, 2.26, 6.514], [6.24, 8.862, 11.735], [1.388, 6.0, 6.469], [6.229, 2.01, 10.702], [4.971, 0.527, 5.762], [0.705, 0.733, 11.316], [1.742, 9.541, 5.57], [7.836, 5.583, 10.965], [8.966, 5.626, 8.463], [8.915, 7.844, 10.195], [7.47, 6.061, 12.495], [0.643, 9.047, 7.927], [0.4, 2.81, 6.69], [10.234, 1.647, 10.35], [2.182, 4.626, 6.231], [2.72, 8.795, 14.42], [8.895, 6.113, 13.325], [7.006, 9.18, 5.517], [5.868, 2.868, 6.206], [1.496, 6.551, 8.0], [10.315, 5.756, 6.171], [0.77, 0.465, 13.048], [6.072, 8.474, 10.116], [8.16, 8.385, 6.35], [7.327, 0.851, 10.789], [6.429, 5.096, 13.224], [10.125, 0.452, 6.299], [8.85, 5.644, 6.84], [2.18, 4.367, 11.076], [0.329, 9.528, 6.389], [2.038, 8.238, 10.036], [4.987, 1.571, 8.266], [10.43, 3.228, 10.477], [0.253, 9.46, 13.249], [9.874, 1.693, 7.271], [8.793, 1.402, 11.008], [5.224, 9.324, 14.817], [2.157, 7.042, 5.492], [7.061, 10.239, 11.947], [4.185, 8.533, 13.803], [3.64, 5.71, 9.332], [9.009, 1.632, 16.063], [5.635, 9.435, 7.682], [4.702, 1.822, 6.673], [6.578, 3.609, 8.568], [3.113, 8.473, 7.544], [0.561, 4.504, 11.185], [10.167, 1.522, 13.666], [1.97, 3.516, 8.579], [3.022, 4.303, 9.615], [10.328, 1.296, 8.756], [8.047, 4.34, 6.376], [5.525, 2.642, 9.382], [7.188, 3.207, 7.098], [5.518, 9.542, 6.068], [3.53, 2.122, 21.821], [0.029, 0.652, 23.214], [1.827, 7.561, 18.381], [7.025, 2.122, 21.825], [5.275, 4.609, 23.59], [5.28, 7.05, 23.641], [5.272, 8.782, 19.958], [5.281, 9.859, 23.587], [9.161, 3.772, 14.637], [6.805, 6.38, 18.394], [8.677, 0.72, 19.566], [3.591, 10.162, 19.516], [5.315, 6.752, 16.121], [10.498, 5.017, 19.485], [0.026, 4.65, 21.634], [0.024, 7.373, 21.828], [0.035, 9.901, 21.629], [3.156, 3.933, 17.768], [1.782, 9.856, 23.585], [5.228, 7.619, 17.808], [3.527, 4.65, 21.635], [3.382, 4.866, 19.581], [0.028, 2.124, 21.827], [7.188, 4.757, 19.506], [1.87, 8.807, 20.043], [3.528, 7.371, 21.831], [8.776, 4.609, 23.589], [4.158, 6.977, 13.26], [7.032, 7.369, 21.822], [1.78, 2.331, 18.339], [8.607, 7.507, 18.183], [10.462, 6.627, 18.131], [1.782, 1.798, 23.637], [3.53, 0.652, 23.212], [1.832, 4.79, 16.231], [8.774, 7.054, 23.648], [8.828, 8.76, 19.788], [8.766, 5.982, 19.792], [7.035, 3.508, 17.907], [3.534, 9.896, 21.63], [7.028, 5.903, 23.218], [8.776, 3.239, 22.116], [5.225, 3.829, 19.876], [6.907, 0.923, 17.705], [3.514, 1.288, 17.713], [1.781, 3.47, 20.006], [7.027, 0.654, 23.216], [8.777, 8.489, 22.113], [5.256, 0.846, 19.746], [1.775, 4.606, 23.589], [8.782, 9.862, 23.581], [2.228, 6.666, 16.629], [8.59, 2.065, 18.05], [1.777, 8.487, 22.113], [0.42, 5.739, 14.987], [1.89, 0.81, 19.73], [3.562, 8.998, 17.812], [5.276, 1.802, 23.644], [5.277, 3.242, 22.116], [5.281, 8.487, 22.114], [1.772, 7.048, 23.643], [7.028, 9.899, 21.632], [0.023, 5.902, 23.219], [6.917, 10.134, 19.472], [1.708, 6.038, 19.829], [1.778, 3.24, 22.114], [3.525, 5.901, 23.221], [8.859, 3.452, 19.778], [8.776, 1.802, 23.643], [7.029, 4.647, 21.634], [0.109, 10.22, 19.437], [3.931, 6.575, 18.875], [4.943, 5.589, 14.549], [0.066, 1.357, 18.118], [1.011, 2.88, 15.456], [8.901, 8.169, 16.316], [3.32, 4.358, 14.894], [3.862, 7.226, 10.847], [6.864, 8.888, 17.859], [5.29, 2.328, 18.228], [3.358, 10.365, 15.8], [0.132, 8.787, 11.083], [0.516, 8.068, 15.247], [2.342, 3.104, 13.368], [0.629, 9.153, 17.831], [4.703, 9.095, 12.241], [0.516, 4.006, 17.776], [7.403, 9.745, 15.81], [2.215, 0.931, 13.571]]}, "structure_after_r2SCAN": {"cell_angstrom": [10.5, 10.5, 29.0], "elements": "Si O O O O Si Si O O O Si O Si O O Si Si O Si Si O O O O O O O Si O O Si O O O O O O O Si O Si Si O O Si O Si O O O O Si O O O O Si O O O Si O O Si O O Si O O Si Si Si O Hf Hf O O O O O O O O Hf O Hf O O O O O Hf O Hf O Hf O O O O O Hf Hf O O Hf Hf O O O O O Hf Hf O O O O Hf Hf O O O O Hf Hf O O O O Hf Hf O O Hf Hf O Hf Hf O O O Hf O In O O O O Ca O In Ca Ca Ca Ca O O O Ca O", "tags": "00000101101101110010101010110010110000110110010101101101111000011010010022122212111111222121212112212111221211122211112212211211122222211221221111111111111111111", "positions_angstrom": [[2.89, 8.423, 5.927], [7.888, 6.806, 6.275], [8.286, 2.009, 7.254], [9.665, 8.575, 5.779], [4.387, 8.602, 5.352], [9.914, 5.092, 13.879], [6.776, 9.222, 8.808], [4.212, 3.277, 10.036], [0.421, 4.479, 12.717], [8.072, 8.752, 7.945], [10.085, 2.445, 14.808], [10.462, 5.919, 10.553], [1.938, 3.24, 6.994], [7.285, 0.136, 9.357], [6.924, 7.606, 12.444], [8.961, 6.319, 9.94], [1.843, 8.073, 8.468], [3.144, 2.26, 6.514], [6.254, 8.86, 11.699], [1.388, 6.0, 6.469], [6.231, 2.004, 10.707], [4.971, 0.527, 5.762], [0.777, 0.749, 11.206], [1.742, 9.541, 5.57], [7.83, 5.585, 10.88], [8.966, 5.626, 8.463], [8.882, 7.875, 10.18], [7.462, 6.047, 12.403], [0.643, 9.047, 7.927], [0.4, 2.81, 6.69], [10.252, 1.68, 10.327], [2.182, 4.626, 6.231], [2.779, 8.837, 14.298], [8.878, 6.131, 13.233], [7.006, 9.18, 5.517], [5.868, 2.868, 6.206], [1.496, 6.551, 8.0], [10.315, 5.756, 6.171], [0.851, 0.48, 12.915], [6.084, 8.458, 10.091], [8.16, 8.385, 6.35], [7.348, 0.856, 10.778], [6.426, 5.032, 13.052], [10.125, 0.452, 6.299], [8.85, 5.644, 6.84], [2.196, 4.454, 10.999], [0.329, 9.528, 6.389], [2.053, 8.213, 10.033], [4.987, 1.571, 8.266], [10.446, 3.264, 10.451], [0.288, 9.5, 13.136], [9.874, 1.693, 7.271], [8.812, 1.42, 10.986], [5.296, 9.33, 14.69], [2.157, 7.042, 5.492], [7.093, 10.228, 11.927], [4.233, 8.538, 13.701], [3.717, 5.69, 9.234], [9.178, 1.596, 15.827], [5.635, 9.435, 7.682], [4.702, 1.822, 6.673], [6.578, 3.609, 8.568], [3.113, 8.473, 7.544], [0.576, 4.567, 11.111], [10.266, 1.606, 13.427], [1.97, 3.516, 8.579], [3.055, 4.315, 9.564], [10.328, 1.296, 8.756], [8.047, 4.34, 6.376], [5.529, 2.639, 9.383], [7.188, 3.207, 7.098], [5.518, 9.542, 6.068], [3.766, 2.207, 21.516], [0.266, 0.736, 22.909], [2.081, 7.618, 18.085], [7.262, 2.206, 21.52], [5.511, 4.694, 23.285], [5.517, 7.135, 23.336], [5.494, 8.863, 19.661], [5.518, 9.943, 23.282], [9.195, 3.796, 14.506], [6.99, 6.464, 18.144], [8.906, 0.784, 19.29], [3.82, 10.243, 19.228], [5.528, 6.73, 15.878], [10.712, 5.104, 19.205], [0.263, 4.734, 21.328], [0.26, 7.458, 21.523], [0.271, 9.986, 21.324], [3.3, 4.012, 17.476], [2.019, 9.941, 23.279], [5.434, 7.706, 17.495], [3.763, 4.735, 21.33], [3.607, 4.939, 19.271], [0.264, 2.209, 21.522], [7.404, 4.831, 19.207], [2.085, 8.883, 19.736], [3.764, 7.456, 21.526], [9.012, 4.694, 23.284], [4.175, 6.987, 13.148], [7.268, 7.454, 21.517], [1.989, 2.384, 18.082], [8.796, 7.567, 17.904], [10.683, 6.71, 17.847], [2.018, 1.882, 23.332], [3.767, 0.736, 22.907], [1.913, 4.848, 15.994], [9.01, 7.138, 23.343], [9.073, 8.829, 19.49], [8.978, 6.053, 19.495], [7.288, 3.583, 17.613], [3.77, 9.98, 21.325], [7.264, 5.988, 22.912], [9.012, 3.324, 21.811], [5.449, 3.896, 19.568], [7.13, 1.005, 17.45], [3.732, 1.373, 17.451], [2.007, 3.55, 19.718], [7.263, 0.738, 22.911], [9.014, 8.574, 21.808], [5.48, 0.929, 19.468], [2.012, 4.69, 23.284], [9.018, 9.947, 23.276], [2.435, 6.705, 16.336], [8.84, 2.136, 17.807], [2.014, 8.572, 21.808], [0.421, 5.814, 14.886], [2.114, 0.881, 19.456], [3.772, 9.077, 17.531], [5.512, 1.887, 23.338], [5.513, 3.326, 21.81], [5.517, 8.572, 21.809], [2.008, 7.133, 23.338], [7.265, 9.984, 21.327], [0.259, 5.986, 22.914], [7.137, 10.21, 19.183], [1.941, 6.105, 19.522], [2.015, 3.324, 21.808], [3.761, 5.986, 22.915], [9.084, 3.527, 19.507], [9.012, 1.887, 23.338], [7.265, 4.732, 21.329], [0.346, 10.256, 19.122], [4.143, 6.651, 18.565], [4.976, 5.562, 14.378], [0.296, 1.389, 17.829], [1.098, 2.949, 15.204], [9.056, 8.249, 16.06], [3.352, 4.354, 14.646], [3.906, 7.203, 10.778], [7.078, 8.964, 17.578], [5.533, 2.393, 17.929], [3.433, 10.481, 15.562], [0.129, 8.808, 10.999], [0.649, 8.141, 15.122], [2.4, 3.091, 13.148], [0.889, 9.223, 17.492], [4.714, 9.122, 12.154], [0.643, 4.025, 17.527], [7.594, 9.852, 15.55], [2.289, 0.923, 13.468]]}, "run_times": ["melt and quench of 2 cells with the learned potential PET-MAD, 64 runs (161 atoms): 2,178 to 7,550 s each on 4 vCPUs (AMD EPYC, Intel Xeon).", "r²SCAN relaxation, 127 runs (161 atoms): 115 to 838 s each on 16 vCPUs (AMD EPYC, Intel Xeon).", "HSE06 single point, 4 runs (161 atoms): 594 to 730 s each on 16 vCPUs (AMD EPYC)."]}